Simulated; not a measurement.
{"formula": "FeCO3", "space_group": "R-3c", "property": "relaxed structure and ground state", "method": {"name": "LDA", "program": "dft", "in_general": "The crystal is relaxed with density functional theory in a plane-wave PAW code, using LDA, the local density approximation, with spin. DFT starts from a learned potential's guess (PET-MAD or PET-OMat) where that lies near the starting structure, and from the starting structure too where the guess goes far. A few collinear magnetic orders are tried wherever a moment survives, and the relaxation keeps the starting symmetry unless such an order lowers it. All this is at 0 K, for perfectly ordered crystals, without zero-point energy, spin–orbit coupling, a Hubbard U or long-range dispersion forces.", "caveats": ["The ground state's runs didn't search the filling of the open d or f shell, so a state of lower energy, perhaps with a gap, may have been missed.", "Its PAW files were made for PBE, and in tests two programs' LDA formation energies typically differed by 0.01 eV per atom, and by 0.02 in oxides."]}, "structure": {"cell": {"a": 4.621, "c": 14.424}, "sites": [["Fe", "6b", 0, 0, 0], ["C", "6a", 0, 0, 0.25], ["O", "18e", 0.2777, 0, 0.25]], "relaxed_in": "LDA", "starting_structure": "a measured one from the Crystallography Open Database", "before_relaxation": {"space_group": "R-3c", "cell": {"a": 4.687, "c": 15.383}, "sites": [["Fe", "6b", 0, 0, 0], ["C", "6a", 0, 0, 0.25], ["O", "18e", 0.2743, 0, 0.25]]}}, "values": {"volume_Å3_per_atom": 8.89, "density_g_per_cm3": 4.33, "formation_energy_eV_per_atom": -1.365, "band_gap_eV": 0.0, "magnetic_order": "antiferromagnetic", "net_spin_moment_μB_per_formula_unit": 0.0, "largest_atomic_spin_moment_μB": 3.23}, "measured": ["Measured at an unlisted temperature: a = 4.687 Å and c = 15.383 Å (Elliot, Acta Crystallographica B, 2010; COD 2104746). The relaxed volume is 8.9% smaller. In the measured cell, the relaxed fractional coordinates put every atom within 0.02 Å of its measured place."], "notes_on_the_results": {"notes": ["Relaxed FeCO₃: space group R-3c, 10 atoms in the primitive cell, 8.89 Å³ per atom, 4.33 g/cm³", "Neighbours: Fe has 6 O at 2.07 Å [FeO₆ octahedron]. C has 3 O at 1.28 Å. O has 1 C at 1.28 Å and 2 Fe at 2.07 Å. The shortest Fe–Fe distance is 3.59 Å.", "Formation energy: −1.365 eV per atom, from hcp Fe (space group P6_3/mmc; LDA puts this form 160 meV per atom lower than bcc Fe), graphite (space group P6_3/mmc) and O₂ molecules.", "Magnetism: undecided, since the lowest states are too close to rank with confidence. One has a net moment of 4.0 μB per formula unit, and the results here are for another, which is antiferromagnetic, with no net moment. Spins are opposed in 1/3 of the Fe–Fe pairs at 3.59 Å and in 2/3 at 4.62 Å. The spins form alternating (012) layers, 3.5 Å apart. The moments within atomic spheres, whose radii are about 0.4 of each atom's shortest bond and so grow with it, are Fe ±3.23; O ±0.05 and 0.00 μB.", "This is the lowest state found from 12 collinear starts. On the structure relaxed from parallel spins, rougher runs with fewer k-points give the states these energies in meV per Fe, by the share of Fe–Fe pairs that are opposed: parallel, 0; this order (1/3 at 3.60 Å, 2/3 at 4.63 Å and 2/3 at 5.50 Å), +0.4; half at 3.60 Å, none at 4.63 Å and all at 5.50 Å, +6.8; half at 3.60 Å, 2/3 at 4.63 Å and 1/3 at 5.50 Å, +7.0; all at 3.60 Å, none at 4.63 Å and none at 5.50 Å, +17.9. With each relaxed and with the full k-points, this state lies 2.9 meV per Fe below parallel spins. The list leaves out further states, from +7.6 up.", "This order strains the crystal by up to 1.0% and shifts atoms by up to 0.01 Å, which is averaged out in the structure above.", "Band gap (LDA): none, so it is a metal. The density of states at the Fermi level, averaged over about 0.1 eV, is 1.19 per eV per atom."]}, "run_times": {"this_calculation": ["LDA single point, 18 runs: from 2 s (10 atoms, 200 k-points, light settings) to 17 s (10 atoms, 1,372 k-points, spin-polarised) on 4 vCPUs (AMD EPYC), summing to 2.4 min.", "LDA single point, 2 runs (spin-polarised): 14 s (40 atoms, 64 k-points, light settings) and 17 s (20 atoms, 686 k-points) on 16 vCPUs (AMD EPYC).", "LDA relaxation, 4 runs (spin-polarised): from 16 s (10 atoms, 448 k-points, 7 steps) to 55 s (20 atoms, 224 k-points, 7 steps) on 16 vCPUs (AMD EPYC), summing to 2.1 min.", "LDA relaxation, 2 runs (10 atoms): 3 s (245 k-points, 2 steps) and 21 s (448 k-points, 11 steps) on 4 vCPUs (AMD EPYC).", "LDA single point with band energies (20 atoms, 686 k-points, bands at 356 k-points, spin-polarised): 43 s on 16 vCPUs (AMD EPYC).", "Together these used 65 vCPU-minutes."]}}